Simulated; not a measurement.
{"formula": "Co13Pt3", "space_group": "P-6m2", "property": "phonon spectrum", "method": {"name": "harmonic phonons by finite displacements in r²SCAN", "program": "The DFT code for the forces and phonopy 4.13 for the interpolation, with our own scripts for the force constants and sums", "known_error": "In our tests on crystals that r²SCAN makes magnetic metals, the highest optical frequency at Γ, without any longitudinal shift, was typically 4% from the measured one and at worst 19% (12 crystals), but it gave a stable ferromagnet (hcp Co) a large imaginary mode in two programs."}, "notes": ["The force constants are from frozen waves at 8 distinct wavevectors, on a superlattice that is at least 16 Å across.", "The k-mesh stands for a supercell 41 Å across, and not the 48 or more that we aim at in a metal, to keep within our limits on one calculation's memory and time.", "The electrons are smeared by 0.15 eV, which weakens any anomaly that comes from the Fermi surface.", "The sums over the modes are given whether or not the crystal survives to each temperature, and leave out anharmonicity, thermal expansion, the electrons' part and the spins' part.", "The k-points can move a metal's low modes far: in our tests a denser mesh raised one by half in one metal, and made a large imaginary one real in another.", "An instability that the Fermi surface causes between the calculated wavevectors could be missed, as could a weak one to a uniform strain.", "The Debye temperature is that of a Debye spectrum with the same mean frequency, and can lie far from the usual one, which rests on the sound waves.", "The dispersion's lines are in the reciprocal axes of the conventional cell, and run from Γ up to the wave that doubles the primitive cell. A point with * is interpolated, which is least sure for the lowest branches, and can make a real mode imaginary.", "The values leave out spin–orbit coupling.", "The remaining notes are on the crystal's structure and ground state.", "r²SCAN puts the magnetic metals Cr, Fe and Co too low in energy beside many of their compounds, so one that has been made can seem unstable, most of all where that element is among its competing phases.", "r²SCAN can give a metal moments that are too large, or that the real one lacks, and can choose the wrong order."], "structure": {"cell": {"a": 5.125, "c": 8.257}, "sites": [["Co", "1a", 0, 0, 0], ["Co", "3j", 0.4937, 0.5063, 0], ["Co", "3k", 0.8425, 0.1575, 0.5], ["Co", "6n", 0.163, 0.837, 0.2454], ["Pt", "1d", "1/3", "2/3", 0.5], ["Pt", "2i", "2/3", "1/3", 0.2503]], "relaxed_in": "r²SCAN", "starting_structure": "a calculated one from the Alexandria database"}, "values": {"has_imaginary_modes": false, "highest_frequency_cm-1": 273, "optical_frequencies_at_gamma_cm-1": [72, 72, 76, 76, 78, 78, 80, 98, 99, 99, 128, 128, 132, 135, 145, 145, 151, 151, 157, 164, 164, 166, 166, 167, 200, 206, 208, 208, 209, 212, 213, 222, 222, 226, 234, 235, 235, 242, 251, 252, 252, 259, 259, 273, 273], "frequencies_at_zone_boundary_cm-1": {"A": [47, 47, 51, 51, 82, 82, 86, 86, 89, 95, 96, 112, 112, 113, 113, 135, 141, 143, 144, 150, 150, 150, 150, 158, 158, 177, 177, 192, 198, 202, 202, 205, 213, 221, 221, 223, 223, 224, 233, 240, 245, 249, 254, 254, 260, 260, 273, 273], "M": [60, 68, 76, 78, 87, 94, 106, 116, 118, 119, 125, 126, 127, 136, 140, 142, 145, 147, 147, 152, 166, 169, 179, 182, 183, 192, 195, 198, 203, 208, 212, 213, 219, 222, 229, 229, 229, 235, 236, 240, 245, 248, 254, 254, 257, 262, 266, 268], "L": [68, 76, 78, 80, 86, 99, 104, 114, 116, 117, 118, 126, 127, 129, 140, 142, 150, 155, 156, 165, 166, 172, 177, 178, 180, 187, 191, 198, 204, 211, 212, 214, 219, 219, 225, 229, 232, 237, 238, 242, 250, 251, 253, 254, 256, 257, 265, 266]}, "dispersion_cm-1": {"(ζ, 0, 0)": {"ζ = 0": [0, 0, 0, 72, 72, 76, 76, 78, 78, 80, 98, 99, 99, 128, 128, 132, 135, 145, 145, 151, 151, 157, 164, 164, 166, 166, 167, 200, 206, 208, 208, 209, 212, 213, 222, 222, 226, 234, 235, 235, 242, 251, 252, 252, 259, 259, 273, 273], "ζ = 1/4": [37, 44, 81, 83, 83, 87, 90, 99, 104, 104, 104, 112, 118, 125, 127, 133, 142, 150, 152, 154, 160, 160, 169, 170, 172, 178, 181, 204, 205, 209, 211, 212, 216, 219, 220, 221, 233, 233, 237, 239, 240, 251, 252, 254, 258, 260, 272, 272], "ζ = 1/2": [60, 68, 76, 78, 87, 94, 106, 116, 118, 119, 125, 126, 127, 136, 140, 142, 145, 147, 147, 152, 166, 169, 179, 182, 183, 192, 195, 198, 203, 208, 212, 213, 219, 222, 229, 229, 229, 235, 236, 240, 245, 248, 254, 254, 257, 262, 266, 268]}, "(ζ, ζ, 0)": {"ζ = 0": [0, 0, 0, 72, 72, 76, 76, 78, 78, 80, 98, 99, 99, 128, 128, 132, 135, 145, 145, 151, 151, 157, 164, 164, 166, 166, 167, 200, 206, 208, 208, 209, 212, 213, 222, 222, 226, 234, 235, 235, 242, 251, 252, 252, 259, 259, 273, 273], "ζ = 1/3*": [67, 76, 77, 93, 104, 109, 111, 113, 114, 116, 117, 125, 132, 133, 135, 138, 142, 145, 157, 168, 168, 172, 184, 184, 185, 193, 193, 203, 204, 207, 211, 215, 218, 223, 224, 225, 231, 235, 235, 244, 251, 251, 255, 257, 257, 263, 266, 267], "ζ = 1/2": [60, 68, 76, 78, 87, 94, 106, 116, 118, 119, 125, 126, 127, 136, 140, 142, 145, 147, 147, 152, 166, 169, 179, 182, 183, 192, 195, 198, 203, 208, 212, 213, 219, 222, 229, 229, 229, 235, 236, 240, 245, 248, 254, 254, 257, 262, 266, 268]}, "(0, 0, ζ)": {"ζ = 0": [0, 0, 0, 72, 72, 76, 76, 78, 78, 80, 98, 99, 99, 128, 128, 132, 135, 145, 145, 151, 151, 157, 164, 164, 166, 166, 167, 200, 206, 208, 208, 209, 212, 213, 222, 222, 226, 234, 235, 235, 242, 251, 252, 252, 259, 259, 273, 273], "ζ = 1/4*": [26, 26, 56, 66, 66, 77, 77, 84, 84, 84, 101, 102, 102, 123, 123, 134, 138, 146, 146, 147, 153, 153, 160, 160, 164, 172, 172, 195, 196, 204, 204, 210, 211, 222, 222, 225, 226, 228, 228, 234, 245, 250, 254, 254, 260, 260, 273, 273], "ζ = 1/2": [47, 47, 51, 51, 82, 82, 86, 86, 89, 95, 96, 112, 112, 113, 113, 135, 141, 143, 144, 150, 150, 150, 150, 158, 158, 177, 177, 192, 198, 202, 202, 205, 213, 221, 221, 223, 223, 224, 233, 240, 245, 249, 254, 254, 260, 260, 273, 273]}}, "density_of_states": {"bin_width_cm-1": 20, "percent_of_modes": [0, 0, 1, 5, 7, 10, 8, 9, 10, 5, 13, 12, 13, 5]}, "mean_frequency_cm-1": 175, "mean_frequency_by_element_cm-1": {"Co": 186, "Pt": 124}, "debye_temperature_of_the_mean_frequency_K": 335, "widest_gap_cm-1": 0, "zero_point_energy_meV_per_atom": 32.5, "vibrational_free_energy_meV_per_atom": {"50 K": 32, "100 K": 29, "200 K": 12, "298 K": -16, "600 K": -145, "1000 K": -376}, "vibrational_entropy_J_per_K_mol_atoms": {"50 K": 2.6, "100 K": 9.8, "200 K": 22.9, "298 K": 31.9, "600 K": 48.7, "1000 K": 61.3}, "isochoric_heat_capacity_J_per_K_mol_atoms": {"50 K": 6.1, "100 K": 15.1, "200 K": 21.7, "298 K": 23.4, "600 K": 24.5, "1000 K": 24.8}, "isochoric_specific_heat_at_298_K_J_per_g_K": 0.277, "mean_on_site_force_constant_N_per_m": {"Co": 132, "Pt": 216}, "rms_displacement_along_one_axis_at_298_K_Å": {"Co": 0.077, "Pt": 0.066}, "rms_displacement_along_one_axis_at_0_K_Å": {"Co": 0.042, "Pt": 0.029}, "rms_displacement_by_axis_at_298_K_Å": {"Co": {"c": 0.074, "perpendicular to c": 0.078}, "Pt": {"c": 0.07, "perpendicular to c": 0.063}}}, "ground_state": {"method": "r²SCAN", "program": "dft", "energy_above_hull_meV_per_atom": 40, "magnetic_order": "ferromagnetic"}, "notes_on_the_results": {"notes": ["The zone's boundary is listed only where a wave doubles the cell. The softest mode there has 55% of its kinetic energy on Pt and 45% on Co, and moves the atoms mostly perpendicular to c. Pt moves furthest.", "The spectrum has no gap wider than 6 cm⁻¹.", "The forces are those of its calculated ferromagnetic order at 0 K."]}, "run_times": {"this_property": ["r²SCAN single point, 104 runs (spin-polarised): from 34 s (16 atoms, 384 k-points) to 51 min (64 atoms, 96 k-points) on 16 vCPUs, summing to 37 h.", "r²SCAN single point (64 atoms, 96 k-points, spin-polarised): 18 min on 32 vCPUs (Intel Xeon).", "phonopy, phonon spectrum and thermal properties from given force constants (16 atoms): 3 s on 4 vCPUs (AMD EPYC).", "phonopy, phonon density of states from given force constants (16 atoms): 2 s on 4 vCPUs (AMD EPYC).", "phonopy, phonon dispersion from given force constants (16 atoms): 2 s on 4 vCPUs (AMD EPYC).", "Together these used 594 vCPU-hours."]}}